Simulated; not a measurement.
{"formula": "ZnBe3Te4", "space_group": "P-43m", "property": "Seebeck coefficient against doping and temperature", "of": {"carriers": "electrons"}, "method": {"name": "Boltzmann equation at a constant relaxation time, on r²SCAN's bands with spin–orbit coupling", "program": "The DFT code and BoltzTraP2 26.3.1"}, "notes": ["BoltzTraP2 interpolated the bands from 81 k-points that symmetry leaves distinct, and misses further points near the edges by about 1 meV.", "Each mass is that of one parabolic band with as many electrons and the same conductivity or Seebeck coefficient.", "While one sign of carrier conducts, the coefficient depends on how the relaxation time changes with energy, and not on its length. The second set of values has scattering in proportion to the density of states, which in doped crystals missed measurements by more, nearly always falling short, and sometimes had the wrong sign.", "Doping only moves the Fermi level in the static crystal's bands, which is crude at 10²¹ per cm³. Phonon drag and polarons are left out, and whether the crystal can be so doped or so heated isn't calculated.", "The remaining notes are on the crystal's structure and ground state.", "The gap in r²SCAN is typically 20 to 30% too narrow, by our tests.", "With spin–orbit coupling a gap in r²SCAN is usually too narrow, so it needn't be nearer the real one than the gap without."], "caution": "Some of these results are doubtful; see the notes after them.", "values": {"net_doping_per_cm3": [1e+18, 1e+19, 1e+20, 1e+21], "seebeck_coefficient_microvolt_per_K": {"300 K": [-356, -179, -111, -46], "600 K": [-529, -342, -206, -89], "900 K": [-643, -448, -273, -125]}, "seebeck_coefficient_with_scattering_by_density_of_states_microvolt_per_K": {"300 K": [-282, -105, -8, -24], "600 K": [-393, -202, -67, -51], "900 K": [-482, -288, -130, -73]}, "conductivity_over_relaxation_time_1e18_per_ohm_m_s": {"300 K": [0.071, 0.66, 4.8, 52], "600 K": [0.056, 0.55, 5.0, 52], "900 K": [0.052, 0.52, 5.1, 51]}, "fermi_level_above_the_conduction_band_bottom_eV": {"300 K": [-0.04, 0.03, 0.16, 0.38], "600 K": [-0.16, -0.03, 0.12, 0.37], "900 K": [-0.31, -0.13, 0.06, 0.35]}, "conductivity_mass_in_electron_masses": {"300 K": [0.4, 0.43, 0.59, 0.54], "600 K": [0.5, 0.51, 0.56, 0.55], "900 K": [0.54, 0.54, 0.56, 0.55]}, "seebeck_mass_in_electron_masses": {"300 K": [0.34, 0.37, 0.88, 1.5], "600 K": [0.66, 0.71, 1.1, 1.6], "900 K": [1.1, 1.1, 1.3, 1.6]}, "highest_power_factor_over_relaxation_time_1e10_W_per_m_K2_s": {"300 K": 13, "600 K": 41, "900 K": 81}, "doping_at_that_power_factor_per_cm3": {"300 K": 4e+20, "600 K": 1e+21, "900 K": 1e+21}, "seebeck_coefficient_at_that_power_factor_microvolt_per_K": {"300 K": -78, "600 K": -91, "900 K": -125}, "with_a_coefficient_of_at_least_100_microvolt_per_K": {"highest_power_factor_over_relaxation_time_1e10_W_per_m_K2_s": {"300 K": 11, "600 K": 41}, "doping_at_that_power_factor_per_cm3": {"300 K": 2e+20, "600 K": 8e+20}, "seebeck_coefficient_at_that_power_factor_microvolt_per_K": {"300 K": -101, "600 K": -100}}, "gap_of_these_bands_eV": 1.98}, "structure": {"cell": {"a": 5.777}, "sites": [["Zn", "1a", 0, 0, 0], ["Be", "3c", 0, 0.5, 0.5], ["Te", "4e", 0.2595, 0.2595, 0.2595]], "relaxed_in": "r²SCAN", "starting_structure": "a calculated one, made by putting other elements into a structure from the Materials Project or the Crystallography Open Database and relaxing it with the learned potential PET-OMat"}, "ground_state": {"method": "r²SCAN", "program": "dft", "energy_above_hull_meV_per_atom": 17, "magnetic_order": "none"}, "notes_on_the_results": {"notes": ["The bands have a gap of 1.98 eV, against a gap of 2.26 eV without spin–orbit coupling.", "Within 0.3 eV of their bottom, the conduction bands have minima at Γ (one valley) and at Γ (one valley, shared by 3 bands, 0.18 eV higher).", "The highest power factor is sought among the dopings of 10¹⁷ to 10²¹ per cm³ that give the coefficient the carriers' own sign, and leave the Fermi level within 0.5 eV of the gap. At 900 K it is still rising at one of those limits. At 300 and 600 K its coefficient is under 100 μV/K in size, so the carriers' own conduction of heat would leave a poor thermoelectric."], "on_the_method": {"known_error": "In our only tests with gaps over 1 eV in r²SCAN, on three oxides and TiCoSb, whose gaps reach 2.2 eV, it fell short of all 14 measured coefficients, typically by a third."}}, "run_times": {"this_property": ["r²SCAN+SOC single point with band energies, 2 runs (8 atoms, 54 k-points): 18 s (bands at 7 k-points) and 27 s (bands at 19 k-points) on 4 vCPUs (AMD EPYC).", "r²SCAN+SOC single point with band energies, 2 runs (8 atoms, 54 k-points): 13 s (bands at 33 k-points) and 18 s (bands at 50 k-points) on 16 vCPUs (AMD EPYC).", "BoltzTraP2, band interpolation and Boltzmann transport (8 atoms, 18 bands, 81 irreducible k-points): 9 s on 4 vCPUs (AMD EPYC).", "BoltzTraP2, band interpolation and search for valleys (8 atoms, 18 bands, 81 irreducible k-points): 10 s on 4 vCPUs (AMD EPYC).", "Together these used 13 vCPU-minutes."]}}